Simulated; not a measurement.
{"formula": "InAlAs2", "space_group": "P-4m2", "property": "electronic permittivity and Born charges", "method": {"name": "HSE06 perturbation theory, with the ions held, on the structure from r²SCAN+rVV10", "program": "dft", "known_error": "In our tests of HSE06 on 19 crystals without moments, the electronic permittivity was typically 2% from the measured one, and at worst 35% too low."}, "notes": ["Those differ slightly, which adds to the error of any difference between the runs, and can by itself fail a check.", "The indices and the reflectance, at normal incidence, hold well below the gap and above the vibrations, and the polarisability is by Clausius and Mossotti's relation. A single permittivity is a mean over directions, and the single index and the reflectance follow from the mean electronic permittivity. The principal indices are listed lowest first, and the birefringence is their spread.", "Tensors have x along a and y in the plane of a and b, and a Born tensor is that of the atom at its site's listed position, with a row for each direction of the field.", "The structure's stability wasn't tested in HSE06.", "The remaining notes are on the crystal's structure and ground state.", "The gap in r²SCAN+rVV10 is typically 20 to 30% too narrow, by our tests."], "caution": "Some of these results are doubtful; see the notes after them.", "values": {"electronic_permittivity": 9.47, "refractive_index": 3.08, "principal_refractive_indices": [3.075, 3.075, 3.081], "birefringence": 0.005, "reflectance_below_the_gap": 0.26, "electronic_polarisability_Å3_per_formula_unit": 17.8, "electronic_permittivity_tensor": [[9.46, 0, 0], [0, 9.46, 0], [0, 0, 9.49]], "born_charges_e": [{"site": "In", "mean": 2.48, "tensor": [[2.41, 0, 0], [0, 2.41, 0], [0, 0, 2.61]]}, {"site": "Al", "mean": 2.19, "tensor": [[2.26, 0, 0], [0, 2.26, 0], [0, 0, 2.04]]}, {"site": "As", "mean": -2.33, "tensor": [[-2.46, 0, 0], [0, -2.21, 0], [0, 0, -2.32]]}]}, "structure": {"cell": {"a": 4.144, "c": 5.875}, "sites": [["In", "1a", 0, 0, 0], ["Al", "1c", 0.5, 0.5, 0.5], ["As", "2g", 0, 0.5, 0.2714]], "relaxed_in": "r²SCAN+rVV10", "starting_structure": "a calculated one, made by putting other elements into a structure from the Materials Project or the Crystallography Open Database and relaxing it with the learned potential PET-OMat"}, "ground_state": {"method": "r²SCAN+rVV10", "program": "dft", "energy_above_hull_meV_per_atom": 12, "magnetic_order": "none"}, "notes_on_the_results": {"notes": ["Where the gap without exact exchange is narrow or closed, as it is here, HSE06's electronic permittivity can be far off.", "The remaining notes are on the crystal's structure and ground state.", "Another structure of this formula, one from Alexandria in space group I-42d, lies 12 meV per atom below the crystal."]}, "run_times": {"this_property": ["HSE06 single point (4 atoms, 72 k-points): 9 s on 16 vCPUs (AMD EPYC).", "HSE06 DFPT permittivity and Born charges with their ground state (4 atoms, 72 k-points): 2.1 min on 16 vCPUs (AMD EPYC).", "HSE06 DFPT permittivity and Born charges with their ground state (4 atoms, 432 k-points, 3,960-point non-uniform k-mesh for the field's response in a reduced basis, 3×3×3 k-mesh for the exact exchange in that response): 29 min on 32 vCPUs (Intel Xeon).", "r²SCAN DFPT permittivity and Born charges with their ground state (4 atoms, 72 k-points): 19 s on 4 vCPUs (AMD EPYC).", "r²SCAN DFPT permittivity and Born charges with their ground state (4 atoms, 216 k-points, 1,000-point k-mesh for the density and further k-points of its own for the field's response): 91 s on 4 vCPUs (AMD EPYC).", "Together these used 16 vCPU-hours."]}}